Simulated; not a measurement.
{"formula": "Rb3CaMn2Br9", "space_group": "P-3m1", "property": "magnetocrystalline anisotropy and orbital moments", "method": {"name": "r²SCAN with spin–orbit coupling, in the projected form, by second variation", "program": "dft", "known_error": "On insulators with first-row d³ or high-spin d⁵ ions in our tests, it missed the measured anisotropy by up to 0.35 meV per magnetic atom. On eight of those in the DFT code, second variation missed by up to 0.13 meV, which was half of that crystal's measured value, and gave the wrong sign for one with a tiny anisotropy. r²SCAN has no unique form for spins that can tilt. On 60 random magnets with small cells, in the DFT code but with older PAW data and coarser k-meshes, the spin–orbit part in its multicollinear form, which we trust less, differed from the projected form's by a median of 21%, and had the other sign for 6. In the projected form, second variation came within 10% of self-consistent runs for 56 of the 58 of those that had both."}, "notes": ["In the calculated order, spins are opposed in all of the Mn–Mn pairs at 5.36 Å and in none at 7.67 Å. The real crystal's pattern can be another.", "Spin–orbit coupling is added to the collinear state by second variation. In r²SCAN the spin moments within atomic spheres are Mn ±4.46 μB. This calculation leaves out the U, so its moments and gap differ from the ground state's. Without spin–orbit coupling, and on a rough k-mesh, the gap is about 3.6 eV.", "The anisotropy is for 0 K, and includes the dipolar energy. We haven't tested the orbital moments against measurements.", "The remaining notes are on the crystal's structure and ground state.", "In our tests on five chlorides and bromides, the gap in r²SCAN with a U was up to 1.5 eV too narrow.", "r²SCAN+U+rVV10 can choose the wrong magnetic order, or give one to a crystal that really has none."], "caution": "Some of these results are doubtful; see the notes after them.", "structure": {"cell": {"a": 7.666, "c": 9.41}, "sites": [["Rb", "1a", 0, 0, 0], ["Rb", "2d", "1/3", "2/3", 0.3275], ["Ca", "1b", 0, 0, 0.5], ["Mn", "2d", "1/3", "2/3", 0.8394], ["Br", "3e", 0.5, 0, 0], ["Br", "6i", 0.1715, 0.8285, 0.6746]], "relaxed_in": "r²SCAN+U+rVV10 (U = 1.7 eV on Mn)", "starting_structure": "a calculated one from the Alexandria database"}, "values": {"anisotropy_constant_MJ_per_m3": -0.0046, "anisotropy_energy_meV_per_magnetic_atom": -0.0068, "easy_plane_at_right_angles_to": "c", "direction_is_clear_of_the_known_error": false, "orbital_moments_μB": {"spins along c": {"Mn": 0.013}, "spins along a": {"Mn": 0.013}}}, "ground_state": {"method": "r²SCAN+U+rVV10", "program": "dft", "energy_above_hull_meV_per_atom": 29, "magnetic_order": "antiferromagnetic"}, "notes_on_the_results": {"notes": ["The spins come out lying in the plane at right angles to c. Along c they cost 0.0068 meV per magnetic atom more, so K = −0.0046 MJ/m³. K is less than semilocal functionals usually miss by in an insulator, so which direction is easier isn't settled.", "In meV per magnetic atom, the energy along a less that along c is made of +0.0019 from spin–orbit coupling in second variation and −0.0087 from the dipolar fields between the atoms (without a sample's shape). Half the change in each element's spin–orbit energy is Rb +0.0000, Ca +0.0000, Mn +0.0016, Br +0.0003. That splits what two elements cause together equally between them, and would add up to the first part if second order were exact.", "Orbital moments are means over a site's atoms, projected on orthogonalised (Löwdin) atomic orbitals, in second variation, and positive where parallel to the atom's spin.", "The dipolar part is summed over the spin density of the run without spin–orbit coupling. It leaves out each atom's field on itself, taking an atom to be all the points that lie nearest to it. With touching spheres as the atoms, it would be −0.0086 meV per magnetic atom, in place of −0.0087.", "In its projected form, r²SCAN sees the spin density only along the direction that is being tested, so a tilt of the spins away from that direction has no exchange field.", "The finest k-mesh has 144 points, with a smearing of 0.05 eV. The directions are compared by their free energies at that smearing. The PAW data and the cutoff, of 528 eV, are the defaults of the DFT code."]}, "run_times": {"this_property": ["r²SCAN single point (15 atoms, 18 k-points, spin-polarised): 33 s on 4 vCPUs (Intel Xeon).", "NumPy and SciPy, dipolar sum over the spin density: 29 s on 4 vCPUs (Intel Xeon).", "r²SCAN single point with force-theorem magnetic anisotropy, continued from the converged state, 2 runs (15 atoms, 18 k-points, spin-polarised): 91 s and 3.2 min (144-point k-mesh for the non-self-consistent bands) on 4 vCPUs (Intel Xeon).", "Together these used 23 vCPU-minutes."]}}